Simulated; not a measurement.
{"formula": "CsCaCl3", "space_group": "Pm-3m", "property": "relaxed structure and ground state", "method": {"name": "BLYP", "program": "dft", "in_general": "The crystal is relaxed with density functional theory in a plane-wave PAW code, using BLYP, a GGA functional, with spin. DFT starts from a learned potential's guess (PET-MAD or PET-OMat) where that lies near the starting structure, and from the starting structure too where the guess goes far. A few collinear magnetic orders are tried wherever a moment survives, and the relaxation keeps the starting symmetry unless such an order lowers it. All this is at 0 K, for perfectly ordered crystals, without zero-point energy, spin–orbit coupling, a Hubbard U or long-range dispersion forces."}, "values": {"volume_Å3_per_atom": 34.19, "density_g_per_cm3": 2.71, "formation_energy_eV_per_atom": -2.405, "band_gap_eV": 5.19, "least_direct_gap_eV": 5.41, "magnetic_order": "none"}, "structure": {"cell": {"a": 5.55}, "sites": [["Cs", "1a", 0, 0, 0], ["Ca", "1b", 0.5, 0.5, 0.5], ["Cl", "3c", 0, 0.5, 0.5]], "relaxed_in": "BLYP", "starting_structure": "the ideal cubic perovskite, at the Materials Project's calculated volume", "before_relaxation": {"space_group": "Pm-3m", "cell": {"a": 5.418}, "sites": [["Cs", "1a", 0, 0, 0], ["Ca", "1b", 0.5, 0.5, 0.5], ["Cl", "3c", 0, 0.5, 0.5]]}}, "notes_on_the_results": {"notes": ["Relaxed CsCaCl₃: space group Pm-3m, 5 atoms in the primitive cell, 34.19 Å³ per atom, 2.71 g/cm³", "Neighbours: Cs has 12 Cl at 3.92 Å [CsCl₁₂ cuboctahedron]. Ca has 6 Cl at 2.77 Å [CaCl₆ octahedron]. Cl has 2 Ca at 2.77 Å (180° apart) and 4 Cs at 3.92 Å.", "Formation energy: −2.405 eV per atom, from bcc Cs (space group Im-3m), fcc Ca (space group Fm-3m) and Cl₂ molecules.", "Magnetism: no moments survive from a start with parallel spins.", "Band gap (BLYP): 5.19 eV, indirect, from R to Γ. The least direct gap is 5.41 eV, at Γ."]}, "run_times": {"this_calculation": ["The learned potential PET-MAD, first guess at the structure, which DFT may not use (5 atoms): 10 s on 4 vCPUs (AMD EPYC).", "BLYP single point (5 atoms, 54 k-points, spin-polarised): 4 s on 4 vCPUs (AMD EPYC).", "BLYP relaxation, 3 runs (5 atoms): from 7 s (54 k-points, 3 steps) to 11 s (256 k-points, 2 steps) on 4 vCPUs, summing to 27 s.", "BLYP single point with band energies, 2 runs (5 atoms, 54 k-points): 5 s (bands at 36 k-points) and 6 s (bands at 10 k-points) on 4 vCPUs (AMD EPYC).", "Together these used 3.5 vCPU-minutes."]}}